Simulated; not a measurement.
{"formula": "BaCaCuAl", "space_group": "R3m", "property": "plasma frequency and Fermi velocity", "method": {"name": "r²SCAN+rVV10", "program": "The DFT code and BoltzTraP2 26.3.1", "known_error": "In our tests on 28 metals, its plasma frequencies missed the measured ones by 13% in the median and were mostly too high, most of all in the magnets Fe and FeSn, at 1.7 and 2.6 times the measured."}, "notes": ["BoltzTraP2 interpolated the bands from 169 irreducible k-points. The sums over the Fermi surface are at 300 K, without spin–orbit coupling. The plasma frequency is Drude's, unscreened. All electrons are taken to have one mean free path λ, which isn't calculated. Correlations that make electrons heavier are left out.", "These are the figures of the magnetic order that is given, and can change much with that order."], "caution": "The crystal's structure or ground state is in some doubt; see the notes after the results.", "values": {"plasma_frequency_eV": 3.11, "rms_fermi_velocity_1e5_m_per_s": 3.67, "resistivity_times_mean_free_path_1e-16_ohm_m2": 22.0, "lowest_plasma_frequency_eV": 2.06, "highest_plasma_frequency_eV": 3.52, "resistivity_times_mean_free_path_along_best_axis_1e-16_ohm_m2": 18.0, "resistivity_times_mean_free_path_along_worst_axis_1e-16_ohm_m2": 38.9, "spin_polarisation_of_current_percent": -7}, "structure": {"cell": {"a": 4.349, "c": 23.968}, "sites": [["Ba", "3a", 0, 0, 0], ["Ca", "3a", 0, 0, 0.1774], ["Cu", "3a", 0, 0, 0.4342], ["Al", "3a", 0, 0, 0.7651]], "relaxed_in": "r²SCAN+rVV10", "starting_structure": "a calculated one from the Alexandria database"}, "ground_state": {"method": "r²SCAN+rVV10", "program": "dft", "energy_above_hull_meV_per_atom": 96, "magnetic_order": "ferromagnetic", "kind_of_order_is_decided_in_this_method": false}, "notes_on_the_results": {"notes": ["The plasma frequency is 3.52 eV in the ab plane and 2.06 along c, with a root mean square of 3.11.", "The resistivity times λ is 18.0 × 10⁻¹⁶ Ω m² in the ab plane and 38.9 along c, with a harmonic mean of 22.0.", "The mean plasma frequency is 2.12 eV for the majority spin and 2.27 eV for the minority spin, which add in squares. In these sums the two spins have 0.63 and 0.27 states per eV and atom, with root-mean-square velocities of 2.99 and 4.88 × 10⁵ m/s. With one relaxation time, the current's spin polarisation is 7%, in favour of the minority spin.", "The remaining notes are on the crystal's structure and ground state.", "The magnetic order is undecided, since no order with opposed spins was tried. DFT often gives a metal weak moments that the real one lacks, so this one's may not be real."]}, "run_times": {"this_property": ["r²SCAN+rVV10 single point with band energies, 3 runs (4 atoms, 1,728 k-points, spin-polarised): from 38 s (bands at 66 k-points) to 53 s (bands at 320 k-points) on 16 vCPUs (Intel Xeon), summing to 2.2 min.", "BoltzTraP2, band interpolation and Boltzmann transport, 2 runs (4 atoms, 7 bands): 9 s (66 irreducible k-points) and 10 s (169 irreducible k-points) on 4 vCPUs (AMD EPYC).", "Together these used 37 vCPU-minutes."]}}